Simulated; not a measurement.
{"formula": "Ba2CaB6O12", "space_group": "R-3", "property": "orbital make-up of the electronic states", "method": {"name": "r²SCAN, with Löwdin's projections of the states", "program": "our DFT code", "known_error": "In our tests on 61 crystals, our DFT code and VASP agreed within 0.05 eV on a centre and 1 point on a share nine times in ten, but another choice of orbitals often changes a share by 10 to 60% of itself, and typically moves a centre by 0.1 eV, or by 0.3 for an early metal's d and 0.7 for a metal's p."}, "notes": ["Our DFT code projects the states on free atoms' orbitals, made orthogonal by Löwdin's method, and our own script averages over energy, so counts and shares are approximate.", "A shell's centre is the mean energy of the middle 80% of its filled states, over all its element's atoms, and its marks are the means around their 10% and 90% points. Its count includes its share of the bonds, so a formally empty shell has one too.", "What a shell has below the lowest energy that is counted, as in the 2s bands of N, O and F, is left out, so its count can be short.", "Energies are from the valence-band top, and states are counted down to −12 eV, or −17 for Ba 5p. A shell may have gaps between its marks, so its centre is a mean and needn't be a level. Weight in a distant band can pull a mark far out, and the centre too.", "The shares of the highest filled and the lowest empty state are means over any states that are degenerate with them. Those within 0.3 eV can differ, since a flatter band nearby can outweigh that state.", "The empty d shells of Ba and Ca are projected on for the shares, and not for the counts.", "The d shells of Ba and Ca are wide enough to take in part of the neighbours' states, so their weight in the filled states can be too high.", "These states are calculated without spin–orbit coupling, which would split Ba 5p.", "The remaining notes are on the crystal's structure and ground state.", "The gap in r²SCAN is typically 20 to 30% too narrow, by our tests."], "caution": "Some of these results are doubtful; see the notes after them.", "values": {"filled_shells": {"Ba 5p": {"electrons_per_atom": 5.9, "centre_eV": -10.0, "lower_mark_eV": -10.1, "upper_mark_eV": -9.0}, "B 2p": {"electrons_per_atom": 1.1, "centre_eV": -4.7, "lower_mark_eV": -7.4, "upper_mark_eV": -1.9}, "O 2p": {"electrons_per_atom": 5.0, "centre_eV": -2.64, "lower_mark_eV": -7.0, "upper_mark_eV": -0.6}}, "shares_within_0.3_eV_of_the_valence_band_top_percent": {"O 2p": 93, "Ba 5d": 2, "Ca 3d": 1, "the rest": 3}, "shares_within_0.3_eV_of_the_conduction_band_bottom_percent": {"Ba 5d": 7, "Ca 3d": 3, "B 2p": 2, "O 2p": 2, "the rest": 86}, "shares_of_the_highest_filled_state_percent": {"O 2p": 94, "Ba 5d": 1, "Ca 3d": 1, "the rest": 3}, "shares_of_the_lowest_empty_state_percent": {"Ba 5d": 4, "Ca 3d": 3, "B 2p": 2, "O 2p": 1, "the rest": 90}}, "structure": {"cell": {"a": 7.174, "c": 17.607}, "sites": [["Ba", "6c", 0, 0, 0.2084], ["Ca", "3a", 0, 0, 0], ["B", "18f", 0.0463, 0.218, 0.5839], ["O", "18f", 0.0008, 0.2499, 0.9131], ["O", "18f", 0.0443, 0.2104, 0.4142]], "relaxed_in": "r²SCAN", "starting_structure": "a measured one from the Crystallography Open Database"}, "ground_state": {"method": "r²SCAN", "program": "our DFT code", "energy_above_hull_meV_per_atom": 0, "magnetic_order": "none"}, "notes_on_the_results": {"notes": ["The highest energy at which Ba 5p holds most of the states is −9.87 eV, and the next band begins 2.10 eV above that.", "The rest of the states lies in shells that aren't named, such as most elements' outer s, or in no orbital, as between the atoms. At the conduction-band bottom it is so large that the named shells are a poor description. Most metals' empty p shells aren't projected on, so their neighbours' counts and shares take in part of that weight."]}, "run_times": {"this_property": ["Our DFT code, r²SCAN single point with density of states, 2 runs (21 atoms, 5×5×5 k-mesh, 10×10×10 k-mesh for the density of states): 24 to 33 s each on 16 vCPUs.", "Of these, the runs added for the analysis of the shells used 8.8 vCPU-minutes.", "Of these, the runs added for the analysis of the band edges used 6.4 vCPU-minutes."]}}